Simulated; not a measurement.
{"material": "amorphous SiO₂/largely crystalline HfO₂ with an oxide layer of 75% P and 25% Zr", "family": "dipole layers between amorphous silica and largely crystalline hafnia", "design": {"dopant": "Zr", "codopant": "P", "share": 75}, "added_cations_1e14_per_cm2": {"P": 5.44, "Zr": 1.81}, "method": "Learned potentials made this structure. NEP89 quenched the two films, and PET-MAD relaxed them, and then, with every mass set to 25 u, melted the middle of the stack at 5000 K, held it at 3200 K for 4.5 ps, cooled it to 1400 K in 9 ps and then to 100 K, and relaxed it. r²SCAN at 500 eV (PAW, Γ point, dipole correction) then relaxed it for up to 12 steps, towards 0.12 eV/Å. Atoms tagged 0 stayed where the potentials put them, and those tagged 2 moved as one body. The undoped stacks' and crystalline oxides' values were calculated beforehand in the DFT code, with the same PAW files. A threshold shift is the vacuum step of a blank, which is the same stack with a layer of HfO₂, less this stack's. In trials with P alone, no chain of bonds joined the silica to the hafnia in 3 of 16 cells. The shift of such a cell is that of two separate faces with the oxide between them, and not of a bonded gate stack.", "check_against_measurements": "This method missed its check: for six elements, differences between mean shifts were 0.32 V off, where 0.25 was allowed and predicting no change gives 0.44. That supports a large change's direction, and not its size. The other quantities are unchecked. No measured shift was compared for P. No measured shift was compared for Zr.", "limits": "There is no silicon channel, gate metal or fixed charge, and the layer was put at the interface by hand. The potentials have no explicit long-range electrostatics. PET-MAD's energies favour large dipoles more than r²SCAN's do, so it probably exaggerates differences between layers. The slab's free faces can set its gap. The melt's height is fixed by an assumed volume for each oxide, which the added thickness mostly repeats.", "note": "This is one small glass. Its step scatters from glass to glass by 0.6 to 1.2 V, depending on the layer, so only the mean of many is a prediction. A state's shares are as the DFT code divides it among the atoms, and another division would give other shares.", "zero_of_the_shifts": "The blank only adds HfO₂ to HfO₂, which should shift nothing, yet its vacuum step lies 0.26 ± 0.05 V from that of the stack with no layer, for an unknown cause. So the zero of these shifts is unsure by about that much, and those from the blank were mostly more negative than the measured ones.", "threshold_shift_of_all_cells_V": {"mean": -0.471, "standard_error": 0.108, "cells": 128, "mean_from_the_stack_with_no_layer": -0.206}, "r2SCAN": {"vacuum_step_hafnia_less_silica_eV": -1.498, "slab_gap_eV": 3.971, "highest_filled_state_shares": {"O": 0.95, "Si": 0.0, "Hf": 0.04, "Zr": 0.0, "P": 0.0}, "lowest_empty_state_shares": {"O": 0.42, "Si": 0.0, "Hf": 0.56, "Zr": 0.02, "P": 0.0}, "threshold_shift_V": 0.5, "largest_force_left_eV_per_angstrom": 0.082, "dopants": {"P": {"effective_coordination_number": 3.93, "oxygen_bond_angstrom": 1.533, "share_of_its_oxygens_on_Si": 0.18, "share_of_its_oxygens_on_Hf": 0.68}, "Zr": {"effective_coordination_number": 5.74, "oxygen_bond_angstrom": 2.109, "share_of_its_oxygens_on_Si": 0.0, "share_of_its_oxygens_on_Hf": 0.92}}, "Si_O_Si_bridges": 44, "oxygens_on_one_Si": 8, "O_O_bonds": 0}, "structure_from_the_learned_potentials": {"cell_angstrom": [10.5, 10.5, 30.0], "elements": "O O Si Si Si Si O Si O O O Si O O O O O O O O Si Si Si Si O O O O O O O Si O O O O O O Si O Si O O O Si Si Si Si O O Si Si Si O O O Si O O O O O O Si Si Si O O O O O O Hf O O O Hf O Hf O O Hf Hf O Hf O O O O Hf O Hf Hf O O O O O O O O O O O O O O O O Hf O O Hf Hf O Hf O O O O Hf Hf Hf O Hf Hf Hf Hf O O O O O O Hf O O O O Hf Hf O O Hf Zr O O O O P P O O O O O O O O O O O P O P O P O P O Zr", "tags": "010000111110011101010010010000100010011011011011111011111011000100110000112111222221222122211122112221212111111212222112121212211211222112112121111111111111111111111111111", "positions_angstrom": [[1.488, 1.186, 6.939], [3.898, 1.408, 10.079], [5.208, 3.607, 6.283], [2.001, 6.512, 8.504], [0.108, 1.765, 7.633], [2.524, 10.424, 6.713], [10.206, 3.468, 11.277], [7.764, 0.597, 12.44], [4.413, 5.035, 9.92], [8.546, 7.641, 15.587], [7.378, 2.073, 11.958], [10.142, 4.735, 7.933], [2.964, 9.984, 8.232], [7.637, 7.714, 10.557], [2.989, 8.471, 12.167], [4.359, 10.44, 14.807], [0.076, 7.246, 5.139], [6.895, 0.202, 13.739], [6.92, 10.474, 6.151], [5.436, 9.055, 12.734], [5.449, 0.636, 6.485], [6.545, 5.991, 6.424], [3.71, 6.178, 10.768], [3.738, 6.014, 6.148], [5.057, 3.62, 7.899], [6.594, 3.633, 9.76], [7.717, 6.801, 5.668], [5.443, 2.107, 5.806], [2.614, 6.814, 5.315], [1.752, 9.341, 5.781], [2.478, 6.912, 9.967], [5.653, 4.68, 8.962], [9.348, 0.839, 7.124], [1.266, 7.563, 7.507], [4.625, 9.519, 10.176], [9.539, 5.99, 7.112], [3.376, 6.123, 7.733], [0.751, 1.968, 13.898], [9.166, 4.614, 10.823], [9.103, 8.836, 6.254], [4.492, 8.669, 11.522], [0.399, 1.897, 9.224], [10.342, 3.314, 7.153], [0.636, 1.008, 11.55], [6.613, 3.342, 11.349], [9.23, 7.217, 6.068], [3.665, 2.269, 11.465], [5.655, 9.735, 14.207], [4.933, 7.181, 11.065], [9.124, 4.527, 9.195], [0.801, 2.412, 10.725], [4.172, 0.146, 9.11], [2.778, 7.157, 13.107], [7.762, 4.512, 11.668], [9.763, 6.085, 11.214], [9.756, 5.804, 14.388], [9.061, 7.51, 11.376], [7.96, 9.428, 8.348], [2.274, 3.046, 10.983], [7.645, 10.3, 11.006], [6.523, 4.466, 5.857], [3.907, 4.44, 5.72], [3.986, 0.092, 5.965], [8.181, 9.174, 9.963], [1.427, 7.761, 5.891], [8.323, 10.082, 6.922], [8.927, 7.78, 13.032], [3.076, 5.812, 12.21], [5.176, 6.732, 5.957], [1.083, 5.178, 8.544], [6.45, 5.825, 8.075], [5.37, 0.556, 8.105], [7.678, 7.714, 20.742], [3.69, 10.339, 18.874], [7.507, 4.428, 23.039], [9.721, 8.781, 10.552], [7.055, 8.094, 17.118], [9.17, 6.006, 21.122], [7.508, 8.209, 24.417], [0.512, 6.962, 22.836], [4.008, 4.434, 23.048], [5.758, 5.545, 23.322], [4.006, 8.212, 24.423], [7.202, 6.859, 19.001], [5.758, 0.301, 23.33], [0.508, 4.433, 23.048], [9.257, 1.663, 24.81], [5.765, 8.215, 21.052], [2.257, 1.668, 24.818], [4.007, 2.964, 24.441], [5.758, 1.665, 24.808], [3.015, 4.59, 19.515], [7.546, 1.936, 20.706], [2.376, 5.81, 21.115], [2.258, 9.36, 24.854], [2.258, 4.113, 24.861], [6.084, 8.473, 15.178], [9.238, 3.192, 20.696], [9.254, 4.108, 24.859], [0.51, 9.687, 23.038], [4.0, 1.715, 22.855], [5.836, 0.734, 21.172], [2.256, 6.918, 24.801], [4.531, 4.178, 17.874], [7.506, 1.71, 22.853], [9.29, 0.757, 21.196], [2.347, 5.459, 17.702], [9.371, 8.657, 21.042], [1.037, 3.752, 19.728], [9.753, 4.805, 19.588], [9.585, 0.307, 17.282], [3.996, 6.963, 22.837], [1.639, 7.38, 17.676], [0.509, 8.21, 24.422], [5.76, 9.356, 24.849], [2.258, 0.306, 23.335], [7.508, 9.683, 23.031], [5.39, 8.867, 17.911], [8.194, 9.132, 18.651], [4.006, 9.687, 23.038], [3.326, 4.23, 16.207], [0.507, 2.963, 24.442], [3.936, 1.038, 20.549], [9.259, 6.913, 24.79], [3.959, 7.406, 20.855], [9.258, 5.544, 23.322], [2.257, 5.55, 23.326], [0.53, 7.657, 20.916], [4.766, 5.677, 20.063], [5.761, 4.11, 24.86], [8.343, 4.586, 18.289], [6.562, 3.518, 20.077], [5.756, 6.916, 24.788], [0.509, 1.715, 22.855], [7.508, 2.961, 24.438], [2.122, 0.721, 21.266], [6.097, 6.308, 16.734], [9.256, 9.354, 24.848], [2.268, 8.502, 21.119], [5.507, 6.426, 14.856], [9.259, 0.3, 23.331], [3.376, 7.811, 18.895], [7.506, 6.957, 22.834], [2.606, 0.903, 14.627], [6.312, 4.934, 18.678], [9.281, 0.506, 13.059], [5.033, 3.184, 11.766], [7.328, 6.116, 13.959], [0.415, 6.642, 19.149], [0.758, 6.155, 14.77], [0.618, 0.101, 17.684], [4.703, 4.666, 14.935], [1.396, 0.354, 16.444], [0.806, 1.078, 18.842], [3.052, 8.805, 16.836], [3.35, 1.461, 12.804], [1.124, 10.112, 13.613], [0.716, 9.164, 18.238], [7.764, 1.142, 18.815], [3.605, 2.808, 20.031], [3.709, 7.189, 14.396], [7.309, 10.214, 16.708], [8.583, 6.897, 14.279], [0.675, 7.088, 15.969], [0.316, 0.778, 13.074], [2.975, 2.424, 15.807], [8.173, 10.5, 17.912], [1.203, 7.008, 13.555], [3.909, 9.056, 18.063], [1.597, 4.951, 15.019], [0.405, 1.864, 20.691]]}, "structure_after_r2SCAN": {"cell_angstrom": [10.5, 10.5, 30.0], "elements": "O O Si Si Si Si O Si O O O Si O O O O O O O O Si Si Si Si O O O O O O O Si O O O O O O Si O Si O O O Si Si Si Si O O Si Si Si O O O Si O O O O O O Si Si Si O O O O O O Hf O O O Hf O Hf O O Hf Hf O Hf O O O O Hf O Hf Hf O O O O O O O O O O O O O O O O Hf O O Hf Hf O Hf O O O O Hf Hf Hf O Hf Hf Hf Hf O O O O O O Hf O O O O Hf Hf O O Hf Zr O O O O P P O O O O O O O O O O O P O P O P O P O Zr", "tags": "010000111110011101010010010000100010011011011011111011111011000100110000112111222221222122211122112221212111111212222112121212211211222112112121111111111111111111111111111", "positions_angstrom": [[1.488, 1.186, 6.939], [3.892, 1.418, 10.057], [5.208, 3.607, 6.283], [2.001, 6.512, 8.504], [0.108, 1.765, 7.633], [2.524, 10.424, 6.713], [10.228, 3.493, 11.266], [7.854, 0.66, 12.36], [4.421, 5.03, 9.925], [8.563, 7.799, 15.5], [7.483, 2.128, 11.862], [10.142, 4.735, 7.933], [2.964, 9.984, 8.232], [7.668, 7.737, 10.541], [3.018, 8.516, 12.086], [4.439, 10.634, 14.711], [0.076, 7.246, 5.139], [6.939, 0.307, 13.627], [6.92, 10.474, 6.151], [5.457, 9.088, 12.697], [5.449, 0.636, 6.485], [6.545, 5.991, 6.424], [3.737, 6.196, 10.754], [3.738, 6.014, 6.148], [5.057, 3.62, 7.899], [6.627, 3.647, 9.728], [7.717, 6.801, 5.668], [5.443, 2.107, 5.806], [2.614, 6.814, 5.315], [1.752, 9.341, 5.781], [2.489, 6.91, 9.966], [5.653, 4.68, 8.962], [9.348, 0.839, 7.124], [1.266, 7.563, 7.507], [4.692, 9.534, 10.141], [9.539, 5.99, 7.112], [3.376, 6.123, 7.733], [0.769, 2.057, 13.832], [9.186, 4.639, 10.817], [9.103, 8.836, 6.254], [4.533, 8.688, 11.475], [0.4, 1.915, 9.217], [10.342, 3.314, 7.153], [0.71, 1.044, 11.516], [6.654, 3.375, 11.314], [9.23, 7.217, 6.068], [3.683, 2.328, 11.407], [5.694, 9.884, 14.107], [4.97, 7.199, 11.021], [9.126, 4.544, 9.194], [0.832, 2.454, 10.698], [4.172, 0.146, 9.11], [2.774, 7.232, 13.051], [7.771, 4.569, 11.645], [9.797, 6.108, 11.201], [9.732, 5.904, 14.333], [9.108, 7.538, 11.33], [7.96, 9.428, 8.348], [2.301, 3.117, 10.912], [7.709, 10.337, 10.954], [6.523, 4.466, 5.857], [3.907, 4.44, 5.72], [3.986, 0.092, 5.965], [8.218, 9.188, 9.939], [1.427, 7.761, 5.891], [8.323, 10.082, 6.922], [8.976, 7.885, 12.965], [3.148, 5.863, 12.222], [5.176, 6.732, 5.957], [1.083, 5.178, 8.544], [6.45, 5.825, 8.075], [5.37, 0.556, 8.105], [7.784, 8.155, 20.504], [3.741, 10.725, 18.644], [7.573, 4.92, 22.81], [9.767, 8.787, 10.48], [7.074, 8.366, 16.99], [9.219, 6.433, 20.891], [7.574, 8.701, 24.189], [0.578, 7.454, 22.608], [4.074, 4.926, 22.82], [5.824, 6.036, 23.094], [4.072, 8.704, 24.195], [7.267, 7.2, 18.814], [5.824, 0.792, 23.102], [0.574, 4.925, 22.82], [9.323, 2.155, 24.582], [5.846, 8.655, 20.794], [2.323, 2.16, 24.589], [4.073, 3.456, 24.213], [5.824, 2.157, 24.58], [3.051, 5.006, 19.317], [7.603, 2.336, 20.488], [2.406, 6.283, 20.894], [2.324, 9.852, 24.626], [2.324, 4.604, 24.633], [6.113, 8.646, 15.087], [9.281, 3.617, 20.47], [9.32, 4.6, 24.631], [0.576, 10.179, 22.81], [4.066, 2.207, 22.626], [5.886, 1.176, 20.955], [2.322, 7.41, 24.573], [4.557, 4.477, 17.718], [7.572, 2.202, 22.624], [9.354, 1.198, 20.976], [2.436, 5.833, 17.483], [9.488, 9.07, 20.817], [1.077, 4.173, 19.505], [9.774, 5.218, 19.358], [9.582, 0.612, 17.148], [4.062, 7.455, 22.609], [1.681, 7.713, 17.436], [0.576, 8.702, 24.194], [5.826, 9.848, 24.621], [2.324, 0.798, 23.107], [7.574, 10.175, 22.803], [5.394, 9.186, 17.697], [8.158, 9.494, 18.534], [4.072, 10.179, 22.81], [3.364, 4.43, 16.065], [0.573, 3.455, 24.214], [3.985, 1.451, 20.321], [9.325, 7.405, 24.561], [4.044, 7.852, 20.62], [9.324, 6.036, 23.093], [2.323, 6.042, 23.098], [0.649, 8.075, 20.662], [4.803, 6.092, 19.852], [5.827, 4.602, 24.632], [8.367, 4.938, 18.074], [6.595, 3.916, 19.922], [5.822, 7.408, 24.56], [0.575, 2.207, 22.627], [7.574, 3.453, 24.21], [2.183, 1.175, 21.048], [6.096, 6.568, 16.616], [9.322, 9.845, 24.619], [2.362, 8.965, 20.889], [5.507, 6.621, 14.753], [9.325, 0.792, 23.103], [3.381, 8.191, 18.669], [7.572, 7.449, 22.606], [2.664, 1.05, 14.598], [6.341, 5.276, 18.494], [9.352, 0.535, 13.001], [5.079, 3.194, 11.729], [7.327, 6.268, 13.878], [0.474, 7.006, 18.906], [0.743, 6.269, 14.651], [0.609, 0.424, 17.557], [4.752, 4.846, 14.812], [1.372, 0.665, 16.31], [0.812, 1.441, 18.667], [3.058, 9.201, 16.612], [3.341, 1.553, 12.748], [1.193, 10.184, 13.601], [0.738, 9.49, 18.109], [7.725, 1.505, 18.587], [3.635, 3.224, 19.845], [3.634, 7.314, 14.389], [7.337, 10.488, 16.518], [8.589, 7.027, 14.21], [0.698, 7.292, 15.773], [0.384, 0.833, 13.039], [3.086, 2.598, 15.716], [8.152, 10.832, 17.738], [1.178, 7.045, 13.383], [3.922, 9.432, 17.843], [1.561, 5.061, 14.941], [0.471, 2.325, 20.481]]}, "run_times": ["melt and quench of 2 cells with the learned potential PET-MAD, 64 runs (171 atoms): 2,041 to 5,690 s each on 4 vCPUs (AMD EPYC, Intel Xeon).", "r²SCAN relaxation, 128 runs (171 atoms): 149 to 889 s each on 16 vCPUs (AMD EPYC, Intel Xeon).", "HSE06 single point, 4 runs (171 atoms): 454 to 640 s each on 16 vCPUs (AMD EPYC, Intel Xeon)."]}